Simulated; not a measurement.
{"formula": "C12H12CdCl2N2O2", "space_group": "P-1", "property": "point defect", "of": {"defect": "C vacancy", "site": ["C", "2i", 0.4128, 0.8327, 0.519]}, "method": {"name": "HSE06 supercell at one k-point, with the atoms held where r²SCAN+rVV10 left them after a search in PBEsol, and corrected for its size", "program": "VASP 6.6.1, with our DFT code for the band gap and the permittivities, and pydefect 0.10.1 for the correction"}, "notes": ["Only the nearest neighbours are listed, so longer bonds may be left out.", "The remaining notes are on the crystal's structure and ground state.", "The gap in r²SCAN+rVV10 is typically 20 to 30% too narrow, by our tests."], "caution": "Some of these results are doubtful; see the notes after them.", "values": {"host_band_gap_eV": 3.65, "stable_charges": [1, 0], "transition_levels": [{"charges": "+1/0", "above_valence_band_eV": 0.14, "below_conduction_band_eV": 3.51}]}, "structure": {"cell": {"a": 3.853, "b": 7.893, "c": 9.94, "alpha": 84.09, "beta": 82.65, "gamma": 83.68}, "sites": [["N", "2i", 0.0152, 0.2154, 0.8044], ["H", "2i", 0.0288, 0.6018, 0.0533], ["H", "2i", 0.0793, 0.9075, 0.6972], ["H", "2i", 0.1955, 0.5969, 0.766], ["H", "2i", 0.184, 0.41, 0.3173], ["H", "2i", 0.4068, 0.6062, 0.1332], ["H", "2i", 0.3437, 0.7023, 0.5309], ["Cd", "1a", 0, 0, 0], ["C", "2i", 0.0201, 0.5129, 0.7345], ["C", "2i", 0.1206, 0.6152, 0.1507], ["C", "2i", 0.1922, 0.2409, 0.6866], ["C", "2i", 0.2687, 0.9464, 0.6127], ["C", "2i", 0.3564, 0.1147, 0.5943], ["C", "2i", 0.4128, 0.8327, 0.519], ["O", "2i", 0.2223, 0.4048, 0.6365], ["Cl", "2i", 0.4186, 0.178, 0.1001]], "relaxed_in": "r²SCAN+rVV10", "starting_structure": "a measured one from the Crystallography Open Database"}, "ground_state": {"method": "r²SCAN+rVV10", "program": "our DFT code", "energy_above_hull_meV_per_atom": 215, "magnetic_order": "none"}, "notes_on_the_results": {"notes": ["Charges from +2 to −2 were calculated, in a supercell of 124 atoms whose images lie 10.4 Å apart. There, at one mean-value k-point, away from Γ, VASP relaxed 13 defect structures with PBEsol, and then, with r²SCAN+rVV10, the best at each charge that the defect held. A relaxation stops, often at its first step in the second functional, once it is predicted to gain under 4 meV more in the first or 8 meV in the second, and that gain is counted. One that runs out of steps may have up to 50 meV left. The size correction (after Kumagai and Oba) uses a static permittivity of 3.9 to 5.6 by axis. Of two sites it is on the one that is lowest at a charge of 0, by 0.53 eV in PBEsol. Its other charges were started only there, and on another site its levels may differ. Of the six sites that C has, only three were calculated.", "VASP then ran HSE06 on three of the defect's structures and on the perfect cell, with the atoms held. Those are the states that were stable in r²SCAN or might become so, and the hybrid hasn't tested any other charge. The valence-band top is the perfect cell's highest level, moved by r²SCAN's step from its k-point to the true top, and the gap of 3.6 eV is HSE06's by our DFT code.", "As the Fermi level rises through the gap, the defect's charge goes from +1 to 0. (+1/0) lies 0.14 eV above the valence-band top and 3.51 eV below the conduction-band bottom. No negative state was found to be stable in the gap (though the crossing (0/−1) lies only 0.11 eV inside the conduction band).", "Counting from the valence-band top, the study from r²SCAN+rVV10's energies, in the same gap, has (+1/0) at 0.28 eV.", "At a charge of 0, one H atom nearby moves 2.1 Å, into the empty site, and then has 1 C at 1.10 Å, while one other H atom moves 1.4 Å towards the site, and 3 atoms have between them formed 1 C–H bond of 1.10 Å and 1 C–C bond of 1.51 Å. At a charge of +1, with one unpaired electron and 55% of the atoms' spin on one N and two C, one H atom nearby moves 2.1 Å, into the empty site, and then has 1 C at 1.10 Å, while one other H atom moves 1.3 Å towards the site, and 3 atoms have between them formed 1 C–H bond of 1.10 Å and 1 C–C bond of 1.50 Å.", "It didn't settle on every site, so a lower one may have been missed.", "In the study in r²SCAN, the last hole at a charge of +1 is bound hardly more deeply, if at all, than one that traps itself in the perfect crystal, which gains perhaps 0.20 eV with its self-interaction avoided. So it may belong or pass to the host, and that charge may not be stable. HSE06 often makes so wide a gap too narrow, by a few tenths of an eV or, in the widest, by over 2 eV, so levels may lie further from one edge or both than is given, and one just inside the true gap may be missed."], "on_the_method": {"known_error": "This sort of defect wasn't checked systematically, but donors' levels deeper than 0.1 eV were 0.3 eV from measured ones on average, and anion vacancies' 0.5 eV."}}, "run_times": {"this_property": ["Our DFT code, r²SCAN single point, 2 runs (31 atoms): 6 s (36 k-points) and 13 s (144 k-points) on 16 vCPUs (AMD EPYC).", "Our DFT code, r²SCAN single point with band energies, 3 runs (31 atoms, 36 k-points): from 7 s (bands at 15 k-points) to 15 s (bands at 129 k-points) on 16 vCPUs (AMD EPYC), summing to 31 s.", "Our DFT code, HSE06 single point with band energies (31 atoms, 36 k-points, bands at 2 k-points): 2.0 min on 16 vCPUs (AMD EPYC).", "Our DFT code, r²SCAN single point with band energies (31 atoms, 64 k-points, bands at 4 k-points): 9 s on 16 vCPUs (AMD EPYC).", "Our DFT code, r²SCAN DFPT Γ-point phonons, permittivity and Born charges with their ground state (31 atoms, 36 k-points, further k-points of its own for the field's response): 54 s on 16 vCPUs (AMD EPYC).", "pydefect, finite-size charge corrections, 15 runs: 2 to 3 s each on 4 vCPUs, summing to 31 s.", "Its runs, timed or not, include those on the perfect crystal, and the semilocal search for the defect's structures."]}}